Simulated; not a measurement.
{"formula": "CaPt5Sb2", "space_group": "Immm", "property": "Mössbauer parameters", "of": {"nucleus": "121Sb"}, "method": {"name": "r²SCAN", "program": "dft", "known_error": "In our tests its isomer shifts missed 16 measured ones by 0.5 mm/s on average, and its quadrupole couplings missed 83 measured ones of various elements, three of them Sb's, by 10% in the median."}, "notes": ["The parameters are for atoms at rest. Velocities are for the γ ray of 37.13 keV. The coupling is eQVzz, for the ground level's tabulated quadrupole moment Q of −543 mb (Stone, IAEA, INDC(NDS)-0833, 2021).", "The isomer shift is against InSb, from the density at the nucleus by a straight line that is fitted to the measured shifts of 16 sites. In our tests that line put InSb itself at +0.47 mm/s, and not at zero. How well it ranks similar crystals hasn't been tested.", "Spin–orbit coupling is left out, which can move the gradients at and beside Pt and Sb. In our tests it moved some heavy elements' by next to nothing, and Bi's in Bi₂Se₃ by over half."], "values": {"sites": {"Sb": {"isomer_shift_mm_per_s": 2.14, "quadrupole_coupling_mm_per_s": -6.95, "Vzz_1e21_V_per_m2": 15.8, "asymmetry": 0.21, "Vzz_axis": "along a"}}}, "structure": {"cell": {"a": 4.055, "b": 7.266, "c": 10.636}, "sites": [["Ca", "2a", 0, 0, 0], ["Pt", "2d", 0.5, 0, 0.5], ["Pt", "8l", 0, 0.1967, 0.3695], ["Sb", "4j", 0.5, 0, 0.2513]], "relaxed_in": "r²SCAN", "starting_structure": "a guess, made by putting other elements into a known structure and scaling its cell"}, "ground_state": {"method": "r²SCAN", "program": "dft", "energy_above_hull_meV_per_atom": 137, "magnetic_order": "none"}, "notes_on_the_results": {"notes": ["By Löwdin's projections, Sb's valence shell holds 1.58 s and 3.40 p electrons, of which the p orbital along the axis of Vzz holds 1.08 electrons, and the two across it 1.16 each on average. These counts move charge from anions to cations, so they compare only between sites with like neighbours, and to about 0.03 electron. In our tests an imbalance of under 0.2 electron followed the gradient poorly. In a few test crystals an s electron was worth about −19 mm/s of shift, and a p electron +1."]}, "run_times": {"this_property": ["r²SCAN single point with electric field gradients, 2 runs (8 atoms): 21 s (2,560 k-points) and 22 s (1,296 k-points) on 16 vCPUs (AMD EPYC).", "r²SCAN single point (8 atoms, 540 k-points): 21 s on 4 vCPUs (AMD EPYC).", "Together these used 13 vCPU-minutes."]}}